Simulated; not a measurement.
{"formula": "C28H22N4O2", "space_group": "P-1", "property": "refractive index and optical absorption", "method": {"name": "r²SCAN+rVV10 by independent particles, moved to HSE06's gap, without excitons, local fields, phonons or spin–orbit coupling", "program": "dft", "known_error": "In our tests on three crystals of molecules or rare-gas atoms the refractive index was 6 to 9% too high, partly because their relaxed cells are denser than the measured ones."}, "notes": ["Local fields, which are strong in a molecule or a molecular ion, would lower the index most along its bonds, and can halve the birefringence, though they hardly changed a carbonate's.", "The onsets rest on HSE06's gap, which is too narrow in such crystals, and leave out excitons, which lower a real edge and so take back much of that error, or reverse it. In our two tests, that gap lay 0.3 and 0.4 eV above the measured edge of absorption.", "Coordinates of k are in the reciprocal axes of the conventional cell.", "The remaining notes are on the crystal's structure and ground state.", "In a crystal of molecules, the gap in r²SCAN+rVV10 was typically 35 to 45% narrower than by G₀W₀ in our tests."], "structure": {"cell": {"a": 5.413, "b": 7.608, "c": 12.926, "alpha": 93.57, "beta": 94.08, "gamma": 89.73}, "sites": [["C", "2i", -0.0006, 0.2455, 0.041], ["C", "2i", 0.0231, 0.1248, 0.3612], ["C", "2i", 0.0271, 0.1801, 0.2524], ["C", "2i", 0.1759, 0.8783, 0.8138], ["C", "2i", 0.1896, 0.8461, 0.9183], ["C", "2i", 0.2021, 0.3035, 0.1061], ["C", "2i", 0.2176, 0.2714, 0.2111], ["C", "2i", 0.2457, 0.4224, 0.6805], ["C", "2i", 0.2584, 0.3845, 0.7845], ["C", "2i", 0.3586, 0.7716, 0.2373], ["C", "2i", 0.3695, 0.7323, 0.3411], ["C", "2i", 0.4334, 0.3661, 0.6179], ["C", "2i", 0.428, 0.4226, 0.51], ["C", "2i", 0.4566, 0.2883, 0.8257], ["H", "2i", 0.0111, 0.7297, 0.0409], ["H", "2i", 0.0907, 0.4973, 0.6484], ["H", "2i", 0.1137, 0.4326, 0.8327], ["H", "2i", 0.1603, 0.1479, 0.5121], ["H", "2i", 0.2042, 0.8479, 0.206], ["H", "2i", 0.2227, 0.7758, 0.3895], ["H", "2i", 0.3203, 0.9509, 0.7815], ["H", "2i", 0.3474, 0.8939, 0.9683], ["H", "2i", 0.3508, 0.3753, 0.0758], ["H", "2i", 0.3768, 0.3178, 0.2601], ["H", "2i", 0.4664, 0.2593, 0.907], ["O", "2i", 0.1111, -0.0016, 0.6201], ["N", "2i", 0.1651, 0.2058, 0.4422], ["N", "2i", 0.3002, 0.3501, 0.4302]], "relaxed_in": "r²SCAN+rVV10", "starting_structure": "a measured one from the Crystallography Open Database"}, "values": {"refractive_index_at_long_wavelengths": 1.87, "electronic_permittivity": 3.51, "refractive_index_at_589_nm": 1.97, "refractive_index_at_589_nm_by_polarisation": {"at 41° from b": 1.7, "at 34° from c": 1.98, "at 50° from a": 2.2}, "birefringence_at_long_wavelengths": 0.374, "birefringence_at_589_nm": 0.499, "abbe_number": 11, "onset_of_direct_absorption_at_1_per_μm_eV": 3.5, "onset_above_band_gap_eV": 0.02, "onset_of_direct_absorption_at_10_per_μm_eV": 3.5, "direct_absorption_at_589_nm_per_μm": 0, "efficiency_of_an_ideal_solar_cell_0.5_μm_thick_by_direct_absorption_percent": 1.1}, "ground_state": {"method": "r²SCAN+rVV10", "program": "dft", "energy_above_hull_meV_per_atom": 229, "magnetic_order": "none"}, "notes_on_the_results": {"notes": ["Every transition is moved up by 0.79 eV, which makes the least direct gap 3.50 eV, as in HSE06. That is also its band gap, to within 0.02 eV.", "The transition across r²SCAN+rVV10's least direct gap, at the zone-boundary point k = (0.5, 0, −0.5), is allowed: its Kane energy 2|p|²/m is 2.17 eV, as a mean over polarisations.", "Some polarisation reaches 1 per μm at 3.50 eV, and at 4.25 eV all of them do, a spread of 0.75 eV. The first polarisation lies at 51° from b and the last at 37° from a, 88° apart.", "Up to 10 eV, the mean ε₂, smoothed by 0.1 eV, has peaks of 6.6 at 3.6 eV, 6.5 at 6.2 eV and 0.85 at 8.0 eV."]}, "run_times": {"this_property": ["HSE06 single point with band energies (56 atoms, 20 k-points, bands at 7 k-points): 30 s on 32 vCPUs (AMD EPYC).", "r²SCAN+rVV10 single point with independent-particle optics (56 atoms, 36 k-points, 18-point k-mesh for the optics, 214 bands, k·p interpolation between the k-points): 36 s on 16 vCPUs (AMD EPYC).", "r²SCAN+rVV10 single point with independent-particle optics (56 atoms, 36 k-points, 1 k-point for the optics, 78 empty bands): 24 s on 16 vCPUs (AMD EPYC).", "Together these used 32 vCPU-minutes."]}}